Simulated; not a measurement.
{"formula": "BaMoO3(SeO3)", "space_group": "P2_1/c", "property": "point defect", "of": {"defect": "La on Ba's site"}, "method": {"name": "HSE06 supercell at one k-point, with the atoms held where r²SCAN left them after a search in PBEsol, and corrected for its size", "program": "VASP 6.6.1, with our DFT code for the band gap and the permittivities, and pydefect 0.10.1 for the correction"}, "notes": ["Charges from +1 to −1 were calculated, in a supercell of 72 atoms whose images lie 10.0 Å apart. There, at one mean-value k-point, away from Γ, VASP relaxed twelve defect structures with PBEsol, and then, with r²SCAN, the best at each charge that the defect held. A relaxation stops, often at its first step in the second functional, once it is predicted to gain under 4 meV more in the first or 8 meV in the second, and that gain is counted. One that runs out of steps may have up to 50 meV left. The size correction (after Kumagai and Oba) uses a static permittivity of 10.4 to 14.5 by axis.", "Only the nearest neighbours are listed, so longer bonds may be left out.", "In such a compound of Mo, HSE06's gap may be too wide as well as too narrow, and the levels' depths err with it.", "The remaining notes are on the crystal's structure and ground state.", "In a wide-gap oxide of Ti, V, Nb, Ta, Mo or W, the gap in r²SCAN is typically 0 to 15% below the measured edge of absorption, by our tests."], "caution": "Some of these results are doubtful; see the notes after them.", "values": {"host_band_gap_eV": 4.42, "stable_charges": [1, 0], "further_charges_may_be_stable": true, "transition_levels": [{"charges": "+1/0", "above_valence_band_eV": 3.29, "below_conduction_band_eV": 1.13}]}, "structure": {"cell": {"a": 6.274, "b": 10.217, "c": 8.399, "beta": 95.21}, "sites": [["Ba", "4e", 0.2335, 0.1906, 0.0124], ["Mo", "4e", 0.2731, 0.5793, 0.2319], ["Se", "4e", 0.2084, 0.6025, 0.8243], ["O", "4e", 0.0611, 0.0173, 0.2254], ["O", "4e", 0.0834, 0.7388, 0.7409], ["O", "4e", 0.1058, 0.6137, 0.0043], ["O", "4e", 0.3114, 0.088, 0.6982], ["O", "4e", 0.3163, 0.5894, 0.4414], ["O", "4e", 0.4927, 0.153, 0.3258]], "relaxed_in": "r²SCAN", "starting_structure": "a calculated one from the Materials Project"}, "ground_state": {"method": "r²SCAN", "program": "our DFT code", "energy_above_hull_meV_per_atom": 0, "magnetic_order": "none"}, "notes_on_the_results": {"notes": ["VASP then ran HSE06 on two of the defect's structures and on the perfect cell, with the atoms held. Those are the states that were stable in r²SCAN or might become so, with any other spin that lay lowest in PBEsol but that neither of the two could hold, and the hybrid hasn't tested any other charge. The valence-band top is the perfect cell's highest level, moved by r²SCAN's step from its k-point to the true top, and the gap of 4.4 eV is HSE06's by our DFT code.", "As the Fermi level rises through the gap, the defect's charge goes from +1 to 0. (+1/0) lies 3.29 eV above the valence-band top and 1.13 eV below the conduction-band bottom. No negative state was found to be stable in the gap.", "Counting from the valence-band top, the study from r²SCAN's energies, in the same gap, has (+1/0) at 3.33 eV.", "At a charge of +1, it has 8 O at 2.48 to 2.70 Å, where Ba had 11 O at 2.77 to 3.35 Å (of which 4 O are now 3.16 to 3.85 Å away), and lies 0.5 Å off the site, and 2 O atoms have moved 0.6 to 0.8 Å towards the defect's site. At a charge of 0, with one unpaired electron and 80% of the atoms' spin on one Mo, it has 7 O at 2.30 to 2.82 Å, where Ba had 11 O at 2.77 to 3.35 Å (of which 4 O are now 3.15 to 3.69 Å away), and lies 0.5 Å off the site.", "Where La has a partly filled d or f shell, its levels are less sure, since its structures and spins come from semilocal functionals, and a hybrid too can misplace such a shell. At a charge of −1 the extra electrons spread widely from each of the search's usual starting structures that settled in PBEsol, whose conduction band lies too low. So four distorted starting structures were relaxed again at a k-point where that band lies 0.13 eV higher. None gave a settled structure with those electrons localised in the gap. A DX centre isn't ruled out."], "on_the_method": {"known_error": "Twenty donors' levels were 0.13 eV from measured ones on average, but the eight deeper than 0.1 eV were 0.3 off and the worst 1.2."}}, "run_times": {"this_property": ["Our DFT code, r²SCAN single point (36 atoms, 24 k-points): 34 s on 4 vCPUs (AMD EPYC).", "Our DFT code, HSE06 single point with band energies (36 atoms, 12 k-points, bands at 2 k-points): 4.0 min on 16 vCPUs (AMD EPYC).", "Our DFT code, r²SCAN single point with band energies (36 atoms, 45 k-points, bands at 4 k-points): 14 s on 16 vCPUs (AMD EPYC).", "Our DFT code, r²SCAN DFPT Γ-point phonons, permittivity and Born charges with their ground state (36 atoms, 24 k-points, further k-points of its own for the field's response): 2.3 min on 16 vCPUs (AMD EPYC).", "pydefect, finite-size charge corrections, 11 runs: 2 to 4 s each on 4 vCPUs (AMD EPYC), summing to 26 s.", "Its runs, timed or not, include those on the perfect crystal, and the semilocal search for the defect's structures."]}}